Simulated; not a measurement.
{"formula": "Cu6Au2Ga", "space_group": "C2/m", "property": "Mössbauer parameters", "of": {"nucleus": "197Au"}, "method": {"name": "r²SCAN", "program": "dft", "known_error": "Those of linear gold(I) were 11 to 38% too small, and those of square-planar gold(III) up to 1.9 mm/s off, most of all where the measured one is near zero."}, "notes": ["Spin–orbit coupling is left out, which can move the gradients at and beside Au. In our tests it moved some heavy elements' by next to nothing, and Bi's in Bi₂Se₃ by over half."], "structure": {"cell": {"a": 7.659, "b": 4.979, "c": 6.598, "beta": 103.25}, "sites": [["Cu", "4i", 0.2489, 0, 0.4931], ["Cu", "8j", 0.0342, 0.2541, 0.6871], ["Au", "4i", 0.318, 0, 0.9133], ["Ga", "2a", 0, 0, 0]], "relaxed_in": "r²SCAN", "starting_structure": "a calculated one from the Alexandria database"}, "values": {"sites": {"Au": {"isomer_shift_mm_per_s": null, "quadrupole_splitting_mm_per_s": -1.65, "Vzz_1e21_V_per_m2": -15.0, "asymmetry": 0.48, "Vzz_axis": "towards a neighbouring Au"}}}, "ground_state": {"method": "r²SCAN", "program": "dft", "energy_above_hull_meV_per_atom": 75, "magnetic_order": "none"}, "notes_on_the_results": {"notes": ["The parameters are for atoms at rest. Velocities are for the γ ray of 77.3 keV. The splitting has the sign of eQVzz, for the ground level's tabulated quadrupole moment Q of +547 mb (Stone, IAEA, INDC(NDS)-0833, 2021).", "At Au the isomer shift comes out as +1.37 mm/s.", "By Löwdin's projections in the DFT code, Au's d orbitals hold 9.70 electrons, and dxy + dx²−y² − (dxz + dyz)/2 − dz² is +0.04, with z along the axis of Vzz. These counts move charge from anions to cations, so they compare only between sites with like neighbours, and to about 0.03 electron. A positive imbalance makes Vzz more positive, but uneven p orbitals, which aren't counted, often outweigh it.", "The isomer shift is against a source in Pt, from the density at the nucleus by a straight line that is fitted to the measured shifts of 12 sites. It misses those by nearly a fifth of their range, so the shift isn't given as a value."]}, "run_times": {"this_property": ["r²SCAN single point with electric field gradients (9 atoms, 3,388 k-points): 54 s on 16 vCPUs (Intel Xeon).", "r²SCAN single point with electric field gradients on a coarser k-mesh as a check (9 atoms, 1,568 k-points): 3.3 min on 4 vCPUs (Intel Xeon).", "r²SCAN single point (9 atoms, 726 k-points): 22 s on 16 vCPUs (AMD EPYC).", "Together these used 33 vCPU-minutes."]}}